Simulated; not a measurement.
{"material": "amorphous Hf₆₀Ta₄₀ oxide", "family": "amorphous high-κ oxides", "design": {"base": "Hf", "second": "Ta", "second_percent": 40, "third": null, "third_percent": 0, "fourth": null, "fourth_percent": 0, "nitrogen": 0}, "nominal_atomic_percent": {"Hf": 18.75, "O": 68.75, "Ta": 12.5}, "method": "One cell of this glass, which learned potentials quenched from the melt and DFT then relaxed. One cell's values scatter about the glass's. Springs kept the hot anions from pairing. So fast a quench leaves more disorder than a real glass has, and the composition may really crystallise or unmix. VASP then calculated the cells in r²SCAN+rVV10 at one k-point, without spin. A cell counts as relaxed if no force is over 0.15 eV/Å. A learned potential proposes how the ions follow a strain or a field, and directions in which it slides are pinned. That can leave one cell's modulus a fifth too high. The moduli are Voigt's averages, an upper bound. Neighbours are counted within 1.32 times the cation's usual distance to its three nearest anions, and their means are over the cations. The mean bond length averages each kind of bond's median. The formation energy is from the elements' crystals and molecules, whose runs had their own cutoff and k-meshes, with no correction. The electrons' responses are plain r²SCAN's. The spectrum is of independent electrons on a finer mesh, with the empty bands raised by HSE06's shift. Tauc's line is fitted where α is 30,000 to 200,000 per cm, and no gap is given where it ends well below the cells' lowest transitions. The index is at 633 nm, from ε∞ in a finite field, with that spectrum's dispersion.", "check_against_measurements": {"summary": "Against measurements on dense films and bulk glasses of oxides and oxynitrides, this method's mean error, and its root-mean-square error in a change, were: density 1% low and 5% (45 cases); Young's modulus 18% low and 21% (29 cases); index 1% high and 3% (34 cases); dielectric constant κ 3% low and 37% (76 cases); Tauc gap 13% low and 23% (31 cases, and 1 with no value). Over amorphous materials of all sorts, they were 1% high and 2% for 50 bond lengths, and 1% high and 13% for 53 coordination numbers. No formation energy or thermal conductivity was compared.", "properties": {"density": {"bar": "met", "least_change_taken_as_resolved": "12%"}, "Young's modulus": {"bar": "missed, with an error in a change of 21% (23% among films), against a bar of 11% and 64% for predicting no change", "least_change_taken_as_resolved": "26%"}, "refractive index": {"bar": "missed, with an error in a change of 4.1% among films, against a bar of 3.5% and 19% for predicting no change", "least_change_taken_as_resolved": "7%"}, "dielectric constant κ": {"bar": "missed, with an error in a change of 37% (45% among films), against a bar of 15% and 90% for predicting no change", "least_change_taken_as_resolved": "57%"}, "Tauc gap": {"bar": "missed, with an error in a change of 23%, against a bar of 9% and 39% for predicting no change", "least_change_taken_as_resolved": "26%"}, "mean bond length": {"bar": "missed, with an error in a change of 2.7% among films, against a bar of 2% and 22% for predicting no change", "least_change_taken_as_resolved": "4%"}, "mean coordination number": {"bar": "missed, with an error in a change of 13% (15% among films), against a bar of 10% and 69% for predicting no change", "least_change_taken_as_resolved": "17%"}}}, "atoms_in_the_cell": {"Hf": 18, "O": 66, "Ta": 12}, "density_g_per_cm3": 8.831, "youngs_modulus_gpa": 133.518, "mean_coordination": 6.333, "mean_bond_length_angstrom": 2.074, "formation_energy_ev_per_atom": -3.441, "static_dielectric_constant": 16.192, "refractive_index": 2.101, "tauc_gap_ev": 5.09, "bulk_modulus_gpa": 107.231, "shear_modulus_gpa": 51.652, "electronic_dielectric_constant": 4.266, "hse06_gap_between_levels_at_gamma_ev": 5.092, "failures": [], "structure_from_the_learned_potential": {"cubic_cell_side_angstrom": 10.701, "positions_angstrom": {"Hf": [[5.476, 5.532, 0.963], [8.289, 6.265, 2.735], [4.746, 1.113, 7.946], [0.094, 6.414, 0.014], [2.557, 3.772, 9.947], [6.06, 4.394, 4.488], [10.188, 8.263, 7.982], [2.872, 7.935, 2.0], [0.112, 10.658, 2.679], [7.66, 6.025, 9.32], [7.844, 9.788, 3.634], [8.873, 5.674, 5.91], [1.378, 5.511, 7.254], [8.421, 3.455, 0.602], [2.359, 2.525, 4.711], [8.209, 8.623, 0.59], [2.971, 0.706, 0.355], [0.423, 8.013, 4.611]], "O": [[8.192, 7.106, 7.346], [5.483, 9.811, 7.801], [6.416, 9.867, 0.58], [10.668, 6.953, 6.393], [0.798, 1.794, 3.3], [8.275, 4.647, 7.782], [10.444, 4.415, 6.525], [7.232, 8.991, 5.393], [2.003, 2.471, 0.857], [4.069, 4.466, 0.183], [3.676, 8.258, 8.9], [6.153, 1.771, 9.252], [2.832, 7.095, 6.635], [6.724, 8.181, 9.358], [9.026, 10.107, 1.889], [9.794, 6.519, 4.143], [7.493, 8.109, 2.6], [0.365, 1.561, 8.593], [3.4, 1.134, 3.679], [4.186, 9.718, 5.422], [1.626, 4.137, 3.354], [6.153, 2.339, 4.394], [10.085, 1.994, 1.088], [8.056, 3.818, 5.14], [3.189, 1.986, 9.245], [7.343, 6.638, 0.62], [9.685, 7.275, 1.476], [9.044, 2.127, 7.008], [0.863, 4.082, 8.678], [1.473, 9.25, 3.051], [9.395, 4.9, 9.985], [7.361, 6.091, 4.628], [6.651, 4.864, 2.516], [3.96, 6.12, 2.468], [0.765, 6.811, 8.796], [8.702, 9.645, 7.56], [2.96, 10.474, 7.626], [3.535, 9.583, 1.049], [6.024, 10.569, 3.453], [6.345, 0.972, 6.43], [1.995, 6.975, 3.829], [0.725, 9.339, 6.396], [1.082, 4.684, 0.594], [5.407, 7.52, 6.872], [4.731, 7.431, 0.613], [6.864, 4.389, 10.514], [0.382, 9.871, 8.918], [4.472, 0.006, 9.812], [3.899, 1.83, 6.135], [1.694, 7.349, 0.689], [2.378, 4.501, 5.724], [0.912, 0.036, 0.681], [5.618, 4.17, 6.568], [1.178, 1.495, 5.996], [8.607, 0.943, 4.335], [5.728, 5.817, 8.731], [8.767, 10.327, 10.113], [9.884, 9.456, 4.159], [4.096, 3.753, 3.844], [3.193, 4.957, 8.247], [9.001, 2.347, 9.657], [9.24, 7.607, 9.715], [7.339, 1.944, 1.313], [9.546, 4.366, 2.084], [4.567, 1.582, 1.175], [4.656, 5.927, 5.098]], "Ta": [[7.105, 8.81, 7.199], [9.742, 3.476, 8.197], [4.904, 0.745, 4.674], [0.604, 3.347, 1.956], [7.788, 1.969, 5.594], [3.855, 8.659, 6.974], [10.201, 0.713, 10.154], [3.148, 5.406, 4.075], [4.686, 5.611, 7.223], [5.009, 8.813, 10.09], [6.095, 1.055, 0.295], [1.174, 0.224, 7.346]]}}, "structure_relaxed_by_dft": {"cubic_cell_side_angstrom": 10.659, "positions_angstrom": {"Hf": [[5.47, 5.509, 0.957], [8.278, 6.24, 2.726], [4.731, 1.125, 7.909], [0.101, 6.397, 0.017], [2.537, 3.772, 9.918], [6.045, 4.363, 4.458], [10.147, 8.227, 7.947], [2.908, 7.908, 1.993], [0.097, 10.629, 2.69], [7.632, 6.002, 9.269], [7.801, 9.745, 3.609], [8.85, 5.647, 5.885], [1.367, 5.486, 7.223], [8.357, 3.455, 0.646], [2.348, 2.521, 4.705], [8.167, 8.589, 0.579], [2.945, 0.72, 0.339], [0.447, 7.989, 4.586]], "O": [[8.161, 7.086, 7.318], [5.438, 9.763, 7.788], [6.373, 9.808, 0.576], [10.62, 6.921, 6.367], [0.797, 1.802, 3.308], [8.238, 4.634, 7.744], [10.408, 4.381, 6.497], [7.192, 8.949, 5.359], [1.985, 2.467, 0.862], [4.062, 4.448, 0.186], [3.622, 8.212, 8.857], [6.13, 1.782, 9.21], [2.793, 7.055, 6.582], [6.702, 8.145, 9.308], [8.989, 10.069, 1.867], [9.774, 6.492, 4.127], [7.452, 8.072, 2.582], [0.351, 1.569, 8.589], [3.371, 1.128, 3.647], [4.173, 9.684, 5.386], [1.624, 4.14, 3.371], [6.142, 2.313, 4.377], [10.034, 1.996, 1.121], [8.04, 3.793, 5.115], [3.156, 1.984, 9.2], [7.32, 6.605, 0.609], [9.658, 7.267, 1.475], [8.995, 2.098, 7.005], [0.853, 4.069, 8.659], [1.48, 9.229, 3.044], [9.36, 4.873, 9.956], [7.334, 6.061, 4.614], [6.677, 4.803, 2.487], [4.006, 6.103, 2.481], [0.771, 6.79, 8.761], [8.679, 9.622, 7.507], [2.955, 10.448, 7.597], [3.537, 9.545, 1.0], [5.989, 10.535, 3.384], [6.32, 0.929, 6.395], [1.996, 6.941, 3.778], [0.758, 9.288, 6.369], [1.084, 4.676, 0.601], [5.371, 7.489, 6.846], [4.704, 7.394, 0.606], [6.831, 4.363, 10.447], [0.369, 9.84, 8.89], [4.452, 0.025, 9.762], [3.881, 1.834, 6.095], [1.71, 7.311, 0.702], [2.41, 4.476, 5.73], [0.896, 0.038, 0.695], [5.618, 4.122, 6.546], [1.157, 1.509, 5.989], [8.604, 0.939, 4.285], [5.698, 5.793, 8.704], [8.682, 10.288, 10.054], [9.838, 9.404, 4.148], [4.097, 3.733, 3.806], [3.173, 4.953, 8.237], [8.945, 2.339, 9.657], [9.209, 7.579, 9.677], [7.304, 1.92, 1.335], [9.513, 4.386, 2.092], [4.538, 1.585, 1.169], [4.661, 5.9, 5.087]], "Ta": [[7.07, 8.785, 7.179], [9.698, 3.46, 8.194], [4.882, 0.734, 4.633], [0.599, 3.339, 1.964], [7.772, 1.943, 5.567], [3.814, 8.625, 6.94], [10.131, 0.709, 10.132], [3.144, 5.388, 4.058], [4.67, 5.57, 7.187], [4.965, 8.786, 10.039], [6.065, 1.042, 0.289], [1.164, 0.233, 7.331]]}}, "run_times": ["melt and quench on the learned potential PET-MAD-S 1.6, 5 runs (96 to 99 atoms): 3,881 to 7,581 s each on 4 vCPUs (AMD EPYC, Intel Xeon).", "r²SCAN+rVV10 relaxation in VASP, 6 runs (96 to 99 atoms): 281 to 752 s each on 16 vCPUs (AMD EPYC, Intel Xeon).", "r²SCAN response to a field in VASP, 4 runs (96 to 99 atoms): 1,259 to 1,933 s each on 16 vCPUs (AMD EPYC, Intel Xeon).", "r²SCAN+rVV10 force constants in VASP, 4 runs (96 to 99 atoms): 476 to 726 s each on 16 vCPUs (AMD EPYC, Intel Xeon).", "r²SCAN+rVV10 elastic constants in VASP, 6 runs (96 to 99 atoms): 714 to 1,382 s each on 16 vCPUs (AMD EPYC, Intel Xeon).", "HSE06 levels in VASP, 4 runs (96 to 99 atoms): 204 to 373 s each on 16 vCPUs (AMD EPYC).", "r²SCAN optical spectrum in VASP, 4 runs (96 to 99 atoms): 518 to 882 s each on 16 vCPUs (AMD EPYC, Intel Xeon).", "melt and quench on the learned potential PET-MAD-S 1.6 (with VASP's single points, to correct its pressure) (96 atoms): 6,171 s on 4 vCPUs (AMD EPYC)."]}